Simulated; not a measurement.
{"formula": "SrAgF6", "space_group": "P-1", "property": "altermagnetism and spin splitting", "method": {"name": "r²SCAN", "program": "dft", "known_error": "Its classing of a given order agreed with a second analysis for all 137 antiferromagnets in our tests, so it is as sure as the calculated order and structure."}, "notes": ["These values belong to the calculated collinear order, which may well not be the real one, and another order would have others.", "The remaining notes are on the crystal's structure and ground state.", "r²SCAN can choose the wrong magnetic order, or give one to a crystal that really has none."], "caution": "The crystal's structure or ground state is in some doubt; see the notes after the results.", "values": {"is_altermagnet": false, "largest_spin_moment_within_a_sphere_μB": 0.37}, "structure": {"cell": {"a": 4.518, "b": 6.111, "c": 4.838, "alpha": 101.15, "beta": 82.37, "gamma": 127.31}, "sites": [["Ag", "1a", 0, 0, 0], ["Sr", "1g", 0, 0.5, 0.5], ["F", "2i", 0.1124, 0.7556, 0.0603], ["F", "2i", 0.2889, 1.0472, 0.6554], ["F", "2i", 0.4157, 0.3576, 0.2543]], "relaxed_in": "r²SCAN", "starting_structure": "a calculated one from the Alexandria database"}, "ground_state": {"method": "r²SCAN", "program": "dft", "energy_above_hull_meV_per_atom": 0, "magnetic_order": "antiferromagnetic"}, "notes_on_the_results": {"notes": ["In the calculated order, spins are opposed in all of the Ag–Ag pairs at 4.52 Å and in all at 4.84 Å. The real crystal's pattern can be another.", "It isn't an altermagnet, since a translation takes one spin's atoms to the other's, which makes the two spins' bands the same at every k-point. None of the orders that were searched is one.", "The remaining notes are on the crystal's structure and ground state.", "The crystal's relaxation moved far from the starting structure.", "Without a U, the gap in r²SCAN of a compound with moments on an open d shell can be several times too narrow."]}}